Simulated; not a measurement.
{"formula": "La2Ti3O9", "space_group": "P2_1", "property": "spin–orbit splittings at the band edges", "method": {"name": "r²SCAN with spin–orbit coupling", "program": "dft", "known_error": "In our tests on 11 semiconductors with no atom heavier than tellurium, r²SCAN's split-off energies were typically 5% under the measured ones (in Carrier and Wei, arXiv:cond-mat/0403409), while its gaps are usually too narrow, and its spin splittings have had only one test against measurement (Sakano et al., arXiv:1205.3005)."}, "notes": ["The bands, and so the gap, were made self-consistent with spin–orbit coupling, with no atom moved.", "Coordinates of k are in the reciprocal axes of the conventional cell.", "The remaining notes are on the crystal's structure and ground state.", "In a wide-gap oxide of Ti, V, Nb, Ta, Mo or W, the gap in r²SCAN is typically 0 to 15% below the measured edge of absorption, by our tests."], "caution": "The crystal's structure or ground state is in some doubt; see the notes after the results.", "values": {"r²SCAN_gap_without_the_coupling_eV": 3.21, "r²SCAN_gap_with_the_coupling_eV": 3.21, "valence_top_at": "near k = (0.42, 0, 0)", "conduction_bottom_at": "Γ", "valence_spin_splitting_meV": 3, "valence_spin_splitting_coefficient_α_eV_Å": "under 0.05", "conduction_spin_splitting_meV": 0, "conduction_spin_splitting_coefficient_α_eV_Å": "under 0.05"}, "structure": {"cell": {"a": 8.482, "b": 5.816, "c": 8.754, "beta": 113.81}, "sites": [["La", "2a", 0.2022, 0, 0.0852], ["La", "2a", 0.1789, 0.5115, 0.7419], ["Ti", "2a", 0.0988, 0.4643, 0.3055], ["Ti", "2a", 0.4737, 0.9357, 0.8146], ["Ti", "2a", 0.4956, 0.7334, 0.4771], ["O", "2a", 0.0048, 0.2453, 0.1458], ["O", "2a", 0.0085, 0.724, 0.1933], ["O", "2a", 0.0263, 0.3773, 0.458], ["O", "2a", 0.3126, 0.3708, 0.0311], ["O", "2a", 0.3275, 0.8671, 0.908], ["O", "2a", 0.3466, 0.9755, 0.3924], ["O", "2a", 0.3423, 0.4632, 0.3785], ["O", "2a", 0.4073, 0.7038, 0.6655], ["O", "2a", 0.4345, 0.2205, 0.7035]], "relaxed_in": "r²SCAN", "starting_structure": "a calculated one from the Alexandria database"}, "ground_state": {"method": "r²SCAN", "program": "dft", "energy_above_hull_meV_per_atom": 90, "magnetic_order": "none"}, "notes_on_the_results": {"notes": ["Without the coupling, neither edge is a threefold level that lies clear of the other bands, so no split-off energy is given.", "Spins at the valence edge: the band's two branches lie 3.3 meV apart. The edge lies 0.067 Å⁻¹ from the zone-boundary point k = (0.5, 0, 0), where time reversal makes them meet, and 1.3 meV higher than the band there. Near that point they have no splitting that is linear in k, or one with a coefficient under 0.05 eV Å. The fit gives about 0.040, which is too small to be resolved here.", "Spins at the conduction edge: the band's two branches lie within 1 meV of each other. Near Γ they have no splitting that is linear in k, or one with a coefficient under 0.05 eV Å.", "The remaining notes are on the crystal's structure and ground state.", "The crystal's relaxation moved far from the starting structure.", "Another structure of this formula, one from the Materials Project in space group C2, lies 60 meV per atom below the crystal."]}, "run_times": {"this_property": ["r²SCAN+SOC single point with band energies (28 atoms, 24 k-points, with a search for the band edges over many further k-points): 3.0 min on 16 vCPUs (AMD EPYC)."]}}